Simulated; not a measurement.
{"formula": "Y3Al5S12", "space_group": "Ia-3d", "property": "electric field gradients and quadrupole couplings", "method": {"name": "r²SCAN", "program": "dft", "known_error": "In our tests on 74 crystals, 83 quadrupole couplings of various elements lay typically 10% from the measured ones, and within 25% four times in five, though small ones can be far off."}, "notes": ["The gradients are for atoms at rest. Vzz is the tensor's principal value of largest size. A coupling is the size of eQVzz/h, for the isotope's tabulated quadrupole moment Q (Stone, IAEA, INDC(NDS)-0833, 2021). A site's number counts its element's sites in the structure's order.", "The remaining notes are on the crystal's structure and ground state.", "The gap in r²SCAN is typically 20 to 30% too narrow, by our tests."], "structure": {"cell": {"a": 14.869}, "sites": [["Y", "24c", 0.125, 0, 0.25], ["Al", "16a", 0, 0, 0], ["Al", "24d", 0.375, 0, 0.25], ["S", "96h", 0.0284, 0.0572, 0.6492]], "relaxed_in": "r²SCAN", "starting_structure": "a calculated one from the Alexandria database"}, "values": {"sites": {"Y": {"Vzz_1e21_V_per_m2": -2.71, "asymmetry": 0.46}, "Al1": {"Vzz_1e21_V_per_m2": -0.169, "asymmetry": 0.0, "Vzz_axis": "along ⟨111⟩", "isotope": "27Al", "quadrupole_coupling_size_MHz": 0.599, "highest_NQR_line_MHz": 0.18}, "Al2": {"Vzz_1e21_V_per_m2": -0.68, "asymmetry": 0.0, "Vzz_axis": "along ⟨100⟩", "isotope": "27Al", "quadrupole_coupling_size_MHz": 2.43, "highest_NQR_line_MHz": 0.728}, "S": {"Vzz_1e21_V_per_m2": 4.78, "asymmetry": 0.62, "isotope": "33S", "quadrupole_coupling_size_MHz": 8.02, "highest_NQR_line_MHz": 4.26}}}, "ground_state": {"method": "r²SCAN", "program": "dft", "energy_above_hull_meV_per_atom": 0, "magnetic_order": "none"}, "notes_on_the_results": {"notes": ["By Löwdin's projections, Al1's p orbital along the axis of Vzz holds 0.57 electrons, and the two across it 0.57 each on average; Al2's p orbital along the axis of Vzz holds 0.57 electrons, and the two across it 0.52 each on average. These counts move charge from anions to cations, so they compare only between sites with like neighbours, and to about 0.03 electron. In our tests an imbalance of under 0.2 electron followed the gradient poorly."]}, "run_times": {"this_property": ["r²SCAN single point with electric field gradients (80 atoms, 3×3×3 k-mesh): 34 s on 16 vCPUs (Intel Xeon).", "r²SCAN single point (80 atoms, 3×3×3 k-mesh): 30 s on 16 vCPUs (AMD EPYC).", "Together these used 17 vCPU-minutes."]}}